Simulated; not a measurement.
{"formula": "Sr3AlO", "space_group": "Pm-3m", "property": "electron–phonon coupling and superconductivity", "method": {"name": "An attempt at harmonic phonons and their coupling to the electrons by linear response in r²SCAN, without spin–orbit coupling, and then at the isotropic Eliashberg equations, with an assumed μ* of 0.13, the conventional value (arXiv:cond-mat/9604124), which we take at the phonons' root mean square energy", "program": "dft", "known_error": "In our tests on 39 superconductors it gave 0.3 to 5.5 times the measured transition temperature, and typically 1.3 times, on 20 its λ was typically 1.5 times the value inferred from experiment, and a few metals that hardly superconduct, or don't, got transitions of up to 12 K."}, "notes": ["The second relaxation and the linear response have no dispersion forces.", "The remaining notes are on the crystal's structure and ground state.", "r²SCAN+rVV10 can give a metal moments that are too large, or that the real one lacks, and can choose the wrong order."], "caution": "Some of these results are doubtful; see the notes after them.", "structure": {"cell": {"a": 5.149}, "sites": [["Sr", "3c", 0, 0.5, 0.5], ["Al", "1a", 0, 0, 0], ["O", "1b", 0.5, 0.5, 0.5]], "relaxed_in": "r²SCAN+rVV10", "starting_structure": "a calculated one from the Alexandria database"}, "values": {"electron_phonon_coupling_lambda": null, "superconducting_temperature_K": null}, "ground_state": {"method": "r²SCAN+rVV10", "program": "dft", "energy_above_hull_meV_per_atom": 14, "magnetic_order": "antiferromagnetic"}, "notes_on_the_results": {"notes": ["No value is given. The ground state has moments, which a run in PBEsol didn't keep, and this calculation is of the crystal without them.", "The run's numbers follow all the same. They may be far off.", "The DFT code relaxed the crystal again in r²SCAN, where its volume is 1.1% larger. Linear response gave its harmonic phonons and their coupling to the electrons, on a mesh that stands for a supercell 16 Å wide. The electrons' smearing of 0.4 eV, with which the phonons were calculated, can hide a weak charge-density wave. For the sums over the Fermi surface, the phonons and their coupling were interpolated onto a much denser mesh.", "Coupling: λ = 0.45, with 0.93 states per eV per atom at r²SCAN's Fermi level. The density of states is averaged over much less than 0.1 eV, and a mean over that range differs from it. The phonons that couple have a logarithmic mean of 11.0 meV and a root mean square of 15.1 meV, so λ⟨ω²⟩ = 103 meV². That product goes inversely as the mass of the atoms that move, so it weighs light atoms most, and compares the strength of scattering only between crystals of like masses. The highest phonon is 38.1 meV.", "Phonons under 13.4 meV give half of λ. By wavevector, the 38% of the zone that couples most strongly gives half. The three lowest of the 15 branches give 37%. By the atoms that move, Sr gives 0.30, Al gives 0.13 and O gives 0.02.", "Transition: the isotropic Eliashberg equations give 0.43 K with an assumed repulsion of μ* = 0.13 at the phonons' root mean square energy, 0.85 K with 0.10 and 0.18 K with 0.16. McMillan's formula gives 0.54 K, and Allen and Dynes's 0.55 K.", "The anisotropic equations, which let the gap vary over the Fermi surface as it can in a clean crystal, and follow the density of states away from the Fermi level, give 0.53 K. At a quarter of that temperature, the middle 90% of the states at the Fermi level have gaps of 0.066 to 0.103 meV, a spread of 49% of their mean. With a transition under 1 K, that spread is unsure, and isn't among the values.", "The coupling makes the electrons 1 + λ = 1.45 times as heavy, and with that their heat capacity over the temperature is γ = 15.92 mJ/(mol K²) per formula unit. The bands alone give a plasma energy of E = 3.0 eV and a Fermi speed of v = 0.32 × 10⁶ m/s, in the mean over directions. Without defects, the London penetration depth is then ħc√(1 + λ)/E = 80 nm. Mitrović's fit gives a superconducting gap of Δ = 0.0651 meV for the isotropic transition, and so a coherence length of ħv/(πΔ(1 + λ)) = 703 nm.", "With an eighth of the points on the mesh for the Fermi surface, λ comes out 3% lower, and the transition within 0.1 K. The full mesh's density of states is within 3% of the converged one. The phonons' own mesh wasn't refined. The phonons were calculated directly at none of the wavevectors that would double the primitive cell, so an instability there could be missed.", "The remaining notes are on the crystal's structure and ground state.", "In its magnetic order, a distortion strains the crystal by up to 1.5% and shifts atoms by up to 0.01 Å, which is averaged out in the structure that is given."]}, "run_times": {"this_property": ["r²SCAN single point (5 atoms, 5×5×5 k-mesh): 5 s on 4 vCPUs (Intel Xeon).", "r²SCAN relaxation, 2 runs (5 atoms): 8 s (686 k-points, 3 steps) and 11 s (7×7×7 k-mesh, 4 steps) on 4 vCPUs (Intel Xeon).", "r²SCAN DFPT electron–phonon coupling with its ground state, Boltzmann resistivity and Eliashberg equations (5 atoms, 6×6×6 k-mesh, 3×3×3 q-mesh, 16×16×16 fine k- and q-mesh): 2.9 min on 16 vCPUs (AMD EPYC).", "Together these used 48 vCPU-minutes."]}}